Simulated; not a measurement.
{"formula": "MnGa2AlSe6", "space_group": "C2/c", "property": "electric field gradients and quadrupole couplings", "method": {"name": "r²SCAN", "program": "dft", "known_error": "In our tests on 74 crystals, none a known magnet or with a U, 83 quadrupole couplings lay typically 10% from the measured ones, but small ones can be far off, and in four salts with nearly degenerate d orbitals Fe's Mössbauer splittings were mostly 1.6 to 3 times too large."}, "notes": ["The gradients are for atoms at rest. Vzz is the tensor's principal value of largest size. A coupling is the size of eQVzz/h, for the isotope's tabulated quadrupole moment Q (Stone, IAEA, INDC(NDS)-0833, 2021). A site's number counts its element's sites in the structure's order.", "The gradients are those of the magnetic state, whose order, uneven filling of the orbitals or slight distortion can give a site a gradient or an asymmetry that the structure's symmetry forbids. Where it makes a site's atoms differ, the largest is given. An NQR line leaves out the hyperfine field of that order, which would split it.", "The remaining notes are on the crystal's structure and ground state.", "Without a U, r²SCAN can turn an insulating sulfide or selenide with moments into a metal, as r²SCAN did GaV₄S₈ in our tests, though most such metals had no gap in HSE06 either.", "r²SCAN can give a metal moments that are too large, or that the real one lacks, and can choose the wrong order."], "caution": "Some of these results are doubtful; see the notes after them.", "structure": {"cell": {"a": 12.264, "b": 11.393, "c": 6.571, "beta": 100.34}, "sites": [["Mn", "4e", 0, 0.0947, 0.25], ["Ga", "8f", 0.1826, 0.4078, 0.2943], ["Al", "4e", 0, 0.7413, 0.25], ["Se", "8f", 0.112, 0.0876, 0.624], ["Se", "8f", 0.1262, 0.235, 0.0962], ["Se", "8f", 0.1275, 0.4097, 0.6256]], "relaxed_in": "r²SCAN", "starting_structure": "a calculated one from the Alexandria database"}, "values": {"sites": {"Mn": {"Vzz_1e21_V_per_m2": -0.33, "asymmetry": 0.43, "isotope": "55Mn", "quadrupole_coupling_size_MHz": 2.63, "highest_NQR_line_MHz": 0.763}, "Ga": {"Vzz_1e21_V_per_m2": -2.51, "asymmetry": 0.95, "isotope": "69Ga", "quadrupole_coupling_size_MHz": 10.4, "highest_NQR_line_MHz": 5.92}, "Al": {"Vzz_1e21_V_per_m2": -1.36, "asymmetry": 0.06, "Vzz_axis": "towards a neighbouring Se", "isotope": "27Al", "quadrupole_coupling_size_MHz": 4.81, "highest_NQR_line_MHz": 1.44}, "Se1": {"Vzz_1e21_V_per_m2": 12.3, "asymmetry": 0.45}, "Se2": {"Vzz_1e21_V_per_m2": 17.9, "asymmetry": 0.98}, "Se3": {"Vzz_1e21_V_per_m2": -34.4, "asymmetry": 0.22}}}, "ground_state": {"method": "r²SCAN", "program": "dft", "energy_above_hull_meV_per_atom": 93, "magnetic_order": "ferromagnetic"}, "notes_on_the_results": {"notes": ["By Löwdin's projections, Al's p orbital along the axis of Vzz holds 0.61 electrons, and the two across it 0.58 each on average. These counts move charge from anions to cations, so they compare only between sites with like neighbours, and to about 0.03 electron. In our tests an imbalance of under 0.2 electron followed the gradient poorly.", "At Mn, Ga, Se1, Se2 and Se3, a coarser mesh of k-points may change the gradient by up to a quarter, or by 0.04 × 10²¹ V/m² where it is small.", "Where the asymmetry is near 1, Vzz's sign and axis say little."]}, "run_times": {"this_property": ["r²SCAN single point with electric field gradients, 2 runs (20 atoms, spin-polarised): 1.7 min (224 k-points) and 4.0 min (500 k-points) on 16 vCPUs (AMD EPYC).", "r²SCAN single point (20 atoms, 224 k-points, spin-polarised): 2.6 min on 16 vCPUs (AMD EPYC).", "Together these used 2.2 vCPU-hours."]}}